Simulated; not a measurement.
{"formula": "HfTiZnIn", "space_group": "P4mm", "property": "magnetic ordering temperature, exchange couplings and magnons", "method": {"name": "r²SCAN linear response, with a classical Monte Carlo", "program": "The DFT code and UppASD 6.0.2"}, "notes": ["The spins are turned slightly, with all the electrons free to relax, and the energy is mapped on E = −Σ J e·e over pairs of unit vectors, so a positive J favours parallel spins.", "The Curie–Weiss temperature is much rougher than an ordering temperature, and can have the wrong sign where couplings compete.", "A coupling's neighbours are the number of such pairs that an atom of its first site has, on average.", "The values leave out spin–orbit coupling.", "The remaining notes are on the crystal's structure and ground state.", "r²SCAN can give a metal moments that are too large, or that the real one lacks, and can choose the wrong order."], "caution": "Some of these results are doubtful; see the notes after them.", "values": {"curie_temperature_K": 151, "mean_field_temperature_K": 264, "curie_weiss_temperature_K": 264, "model_keeps_the_order": true, "magnon_bandwidth_meV": 301, "mean_spins_with_what_they_induce_μB": {"Ti": 1.22}, "chief_couplings": [{"pair": "Ti–Ti", "distance_Å": 2.99, "neighbours": 4, "J_meV": 20.2}, {"pair": "Ti–Ti", "distance_Å": 4.23, "neighbours": 4, "J_meV": -6.8}, {"pair": "Ti–Ti", "distance_Å": 5.98, "neighbours": 4, "J_meV": 2.7}, {"pair": "Ti–Ti", "distance_Å": 8.79, "neighbours": 8, "J_meV": 1.3}, {"pair": "Ti–Ti", "distance_Å": 9.46, "neighbours": 8, "J_meV": -0.7}]}, "structure": {"cell": {"a": 2.992, "c": 8.264}, "sites": [["Hf", "1a", 0, 0, 0], ["Ti", "1a", 0, 0, 0.4521], ["Zn", "1b", 0.5, 0.5, 0.233], ["In", "1b", 0.5, 0.5, 0.7166]], "relaxed_in": "r²SCAN", "starting_structure": "a calculated one from the Alexandria database"}, "ground_state": {"method": "r²SCAN", "program": "dft", "energy_above_hull_meV_per_atom": null, "magnetic_order": "ferromagnetic", "kind_of_order_is_decided_in_this_method": false}, "notes_on_the_results": {"notes": ["In this calculation it is a metal. The moment on Hf (0.11 μB) counts as induced, and not as a spin. Induced moments are by Hirshfeld's partitioning.", "All of one atom's couplings add up to: Ti +68.2 meV. The model fades them out between 12 and 24 Å, and each sum is of the faded ones, though the chief couplings are given whole.", "In the model this order is stable against every small turn, so no spiral, canting or other order lies lower.", "Couplings that oppose this order cancel 41% of those that favour it. The Monte Carlo's figure is sensitive to errors in that share.", "The magnons are from linear spin-wave theory without anisotropy, and the stiffness D of ħω = Dq² is 273 meV Å². That is an exchange stiffness A of 1.8 pJ/m. But the long waves depend too much on distant couplings for that to be given as a value. The higher magnons would be broadened by the electrons' spin flips.", "The response is on a k-mesh of 1,152 points, with a smearing of 0.1 eV.", "A metal's distant couplings converge slowly. In our test on 142 metals of up to 16 atoms, by the force theorem, a k-mesh 1.5 times as fine, with the couplings faded out by 36 Å, changed the mean-field temperature by a median 1%. It changed those stiffnesses and magnon speeds that we would give as values by a median 3%, and one in ten by over 14%, and it reversed the order's stability against small turns in 9 of the metals.", "The remaining notes are on the crystal's structure and ground state.", "The energy above the hull isn't given, since it didn't pass our checks.", "The magnetic order is undecided, since the lowest states are too close to rank with confidence."]}, "run_times": {"this_property": ["r²SCAN single point (4 atoms, 196 k-points, spin-polarised, light settings): 8 s on 4 vCPUs (AMD EPYC).", "r²SCAN single point with exchange couplings (4 atoms, 1,152 k-points, spin-polarised): 8.5 min on 8 vCPUs (Intel Xeon).", "UppASD, classical Heisenberg Monte Carlo temperature scan with the model's ground state and spin waves (1 spin and 376 couplings per cell, supercells of some thousands of spins): 5.9 min on 2 vCPUs (AMD EPYC).", "Together these used 80 vCPU-minutes."]}}